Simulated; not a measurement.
{"title": "Br₂ breaking its Br–Br bond, on bare MgO(100)", "sort": "an etchant's dissociation", "process": "chemical etching, by neutral molecules or atoms in a vacuum, with no ions, light or solvent", "equation": "the surface + Br₂(g) → Br (on 1 Mg) + Br (on 1 O)", "notation": "A star marks an atom that is bound to the rest of the solid, a dot a dangling bond, and (g) one molecule or atom in the gas.", "surface": "bare MgO(100).", "molecules": ["Br₂, bromine"], "series": [{"series": "A molecule breaks one of its bonds on a bare surface (the surface: bare MgO(100))", "what_changes": "the etchant", "here": "Br₂"}, {"series": "A molecule breaks one of its bonds on a bare surface (the etchant: Br₂)", "what_changes": "the surface and its site", "here": "bare MgO(100)"}], "method": {"slab": "The slab was cut from the bulk crystal, with 3 planes, of which the lowest is held. Its back is bare and relaxed. For this record DFT relaxed all but the 32 held atoms of the slab's 96 (Mg₄₈O₄₈), in a periodic cell of 11.87 by 11.87 Å at 90° (1.41 nm²) that is 22.5 Å high. The cell's sides and the held atoms' places were set beforehand, with our DFT code, another plane-wave PAW code.", "dft": "Plane-wave PAW DFT in VASP 6.6.1, with a cutoff of 500 eV, the Γ point alone, Gaussian smearing of 0.01 eV and a dipole correction. Each gas is one molecule in a box, at the same cutoff. The PAW datasets are VASP's Br_GW, Mg and O_GW_new, whose projectors are applied in real space on slabs. Structures were converged on r²SCAN+rVV10's own forces, to 0.03 eV/Å unless a doubt says otherwise, by our optimiser, in which a learned potential only chooses the next point. Each energy is then a single point from a fresh start, with its total moment held at a whole number. Where a closed shell on a slab had orbitals that polarise easily, or a narrow gap, a start with opposed moments was tried too, and a triplet if that won, if the gap was narrow or, in r²SCAN+rVV10, if one atom had filled and empty levels close together. A molecule with a small gap was tried at other total moments. Other methods began from r²SCAN+rVV10's moments, and on a slab kept an open shell's total. The lowest state is given, and that search can miss a lower one. The values in HSE06-D3(BJ), rev-vdW-DF2 and RPBE are such single points on r²SCAN+rVV10's structures, and not those methods' own minima or saddles. RPBE has no dispersion term, so can put a state that dispersion binds, as it does a large adsorbed molecule, far too high. Short launches in RPBE start each run, seed its spins, and print the charges of r²SCAN+rVV10's orbitals, which they then hold still. Their energies and forces, of which VASP can warn, aren't used. HSE06's exact exchange is on VASP's coarser grid (PRECFOCK = Fast), which by an estimate puts about 1% of such cases off by 0.02 to 0.05 eV, or over 10% of a small value.", "search": "Paths were searched with the potential PET-MAD (PET-MAD-S 1.6, learned from r²SCAN without spin), with D3(BJ) added. From 1 choice of reacting atoms it relaxed 80 poses with the bonds half made, tried to climb from 2 of them to saddles, and drove the bonds from 10 other starts, and found 10 paths, repeats included. 2 of the lowest paths were then tried in DFT. The record gives one that runs downhill from the gas if there is one, and otherwise the lowest, preferring those without side reactions. Each saddle has a negative curvature in DFT, and was followed down on both sides. A lower path, or another reaction altogether, may exist. Any barrier between the gas and the path's start wasn't searched for in DFT. Beside those counts, a second search from 22 new starts, with another learned potential, offered DFT one further path. The lowest product was sought from poses of the whole gas, and then by 210 relaxations in another learned potential, with the fragments set down at random sites or as in like cases' products. DFT relaxed 4 of the forms that those searches gave. The times that are listed leave out those searches' runs on the potentials.", "zero_point_terms": "They are harmonic, from the vibrations of 12 atoms at and around the reacting bonds, with all the others held. DFT's are from central differences of 0.03 Å, which soften the turning of an X–H, so that a free H₂'s or HF's reads up to about 200i cm⁻¹. "}, "known_errors": ["This sort of step hasn't been checked against measurements. Where 17 saddles from the same search were set against experiments, mostly for small molecules on silicon and metals, r²SCAN+rVV10's energy from the gas was off by 0.38 eV on average (70% of their mean size), and too low in 16. These checks, and any counts of repeated searches, are from calculations in our DFT code, another code. The quickest 26 of 28 steps that were searched afresh in both codes had the same sort of outcome, though in one a search found only a part of the path. Their r²SCAN+rVV10 barriers and other energies differed by a mean 0.018 eV (under 2%), and by at most 0.05 eV but for two reaction energies (0.13 and 0.28 eV), whose searches probably found different products. The other 2 weren't compared.", "In a random 44 steps with a whole barrier, a harder search from another seed moved that by a mean 0.04 eV (3%), and lowered no highest saddle by over 0.05 eV, but in two it found only a barrier 0.3 or 0.5 eV (5 or 48%) higher. Of eight with a partial or stray path, it lowered one by 1.05 eV (75% of those barriers' mean). Of 11 with no barrier, it gave a saddle in one. ", "Energies are electronic ones, extrapolated to no smearing, with no zero-point, thermal or entropy terms and no spin–orbit coupling. They hold for this slab and coverage, and the slab's size wasn't varied for this case.", "The usual search tries only some starts, at nearby pairs of sites, so for a dissociation it can miss a much easier route, such as an attack from another side or by a farther atom."], "reacting_bonds": {"mechanism_searched": "One Br–Br bond parts. The halves were drawn towards open atoms of the surface, but are free to end anywhere, or to part further.", "site_and_mechanism": "with Br drawn to Mg and Br to O", "bonds_to_break": ["Br97–Br98"], "pairs_that_the_search_drew_together": ["Mg65–Br97", "O81–Br98"]}, "outcome": "One saddle was found on the path. The path's end is barely a minimum, and would hardly last.", "values": [{"quantity": "barrier", "definition": "The energy of the saddle less that of the path's start.", "eV": {"r²SCAN+rVV10": 1.06, "HSE06-D3(BJ)": 0.98, "rev-vdW-DF2": 1.13, "RPBE": 1.28}, "agreement": "The slab's 3 methods with dispersion span 0.15 eV, or 14% of r²SCAN+rVV10's value.", "zero_point_term_to_add_eV": {"r²SCAN+rVV10": -0.01}}, {"quantity": "saddle's energy from the gas", "definition": "The energy of the saddle less that of the reactants apart. It's negative where the saddle lies below the gas's level.", "eV": {"r²SCAN+rVV10": 0.17, "HSE06-D3(BJ)": 0.07, "rev-vdW-DF2": 0.29, "RPBE": 0.88}, "agreement": "The slab's 3 methods with dispersion agree on the sign, and span 0.22 eV, or 129% of r²SCAN+rVV10's value. RPBE, without dispersion, has the same sign as r²SCAN+rVV10.", "zero_point_term_to_add_eV": {"r²SCAN+rVV10": 0.0}}, {"quantity": "reverse barrier", "definition": "The energy of the saddle less that of the path's end.", "eV": {"r²SCAN+rVV10": 0.02, "HSE06-D3(BJ)": 0.08, "rev-vdW-DF2": -0.04, "RPBE": 0.04}, "agreement": "The slab's 3 methods with dispersion disagree on the sign, and span 0.12 eV.", "zero_point_term_to_add_eV": {"r²SCAN+rVV10": -0.01}}, {"quantity": "largest rise", "definition": "Each method's own largest rise from one state to a later one, between the reactants and the products, among the states that it calculated. In r²SCAN+rVV10 it's from the path's start to the saddle.", "eV": {"r²SCAN+rVV10": 1.06, "HSE06-D3(BJ)": 0.98, "rev-vdW-DF2": 1.17, "RPBE": 1.28}, "agreement": "The slab's 3 methods with dispersion span 0.19 eV, or 18% of r²SCAN+rVV10's value.", "zero_point_term_to_add_eV": {"r²SCAN+rVV10": -0.01}}, {"quantity": "adsorption energy", "definition": "The energy of the path's start less that of the reactants apart. It's negative where the gas binds, before it reacts. Only places near the reacting sites were searched.", "eV": {"r²SCAN+rVV10": -0.89, "HSE06-D3(BJ)": -0.91, "rev-vdW-DF2": -0.84, "RPBE": -0.4}, "agreement": "The slab's 3 methods with dispersion agree on the sign, and span 0.07 eV, or 8% of r²SCAN+rVV10's value. RPBE, without dispersion, has the same sign as r²SCAN+rVV10.", "zero_point_term_to_add_eV": {"r²SCAN+rVV10": 0.01}}, {"quantity": "reaction energy", "definition": "The energy of the path's end less that of the reactants apart. It's negative where the step releases energy. The product is the minimum in which this path ends, and may not be the lowest.", "eV": {"r²SCAN+rVV10": 0.15, "HSE06-D3(BJ)": -0.02, "rev-vdW-DF2": 0.33, "RPBE": 0.84}, "agreement": "The slab's 3 methods with dispersion lie on both sides of zero, and span 0.35 eV, or 233% of r²SCAN+rVV10's value. RPBE, without dispersion, has the same sign as r²SCAN+rVV10.", "zero_point_term_to_add_eV": {"r²SCAN+rVV10": 0.01}}], "rate_constants": {"about": "log₁₀ of rates in s⁻¹ over one saddle at one site, by harmonic transition-state theory. Each takes its method's energies, and r²SCAN+rVV10's quantum vibrations of the atoms that the zero-point terms cover, with those under 50 cm⁻¹ raised to that. The spread is that of the methods with dispersion. It isn't the whole error, since tunnelling, other paths, anharmonic motion and the other atoms' entropy are left out. None is given where a barrier is too low for the theory, or from a molecule that the method binds by under 3kT. They haven't been checked against measurements, and aren't rates of growth or etching.", "tables": [{"of": "From the gas over the saddle. It's for a free site and an ideal gas at 1 Torr, and holds while adsorbed molecules mostly desorb again. None is given where they would mostly fill the site.", "rates": [{"celsius": 250, "log10_per_second": {"r²SCAN+rVV10": 0.2, "HSE06-D3(BJ)": 1.2, "rev-vdW-DF2": -0.9, "RPBE": -6.6}, "spread_in_decades": 2.1}, {"celsius": 600, "log10_per_second": {"r²SCAN+rVV10": 1.2, "HSE06-D3(BJ)": 1.8, "rev-vdW-DF2": 0.5, "RPBE": -2.9}, "spread_in_decades": 1.3}]}, {"of": "From the path's start over the saddle. The molecule can desorb instead, so this doesn't rank gases by how readily they react.", "rates": [{"celsius": 25, "log10_per_second": {"r²SCAN+rVV10": -5.2, "HSE06-D3(BJ)": -3.7, "rev-vdW-DF2": -6.3, "RPBE": -8.9}, "spread_in_decades": 2.6}, {"celsius": 250, "log10_per_second": {"r²SCAN+rVV10": 2.6, "HSE06-D3(BJ)": 3.4, "rev-vdW-DF2": 1.9, "RPBE": 0.4}, "spread_in_decades": 1.5}, {"celsius": 600, "log10_per_second": {"r²SCAN+rVV10": 6.7, "HSE06-D3(BJ)": 7.1, "rev-vdW-DF2": 6.3, "RPBE": 5.4}, "spread_in_decades": 0.8}]}, {"of": "Backwards from the path's end over the saddle.", "rates": [{"celsius": 25, "log10_per_second": {"r²SCAN+rVV10": null, "HSE06-D3(BJ)": 10.8, "rev-vdW-DF2": null, "RPBE": 11.5}}, {"celsius": 250, "log10_per_second": {"r²SCAN+rVV10": null, "HSE06-D3(BJ)": 11.4, "rev-vdW-DF2": null, "RPBE": 11.8}}, {"celsius": 600, "log10_per_second": {"r²SCAN+rVV10": null, "HSE06-D3(BJ)": 11.7, "rev-vdW-DF2": null, "RPBE": 11.9}}]}]}, "notes": ["A separate search over sites and conformers found no product of this equation alone that lies more than 0.05 eV below this path's.", "In the potential, 10 of the 10 paths that were found reached the product with no saddle."], "states": {"about": "All of these are r²SCAN+rVV10's, unless a key names another method. An atom's number is its place in the cell, and a bonded neighbour is any atom within about 1.3 times the sum of the covalent radii, which at a saddle can be a mere contact. Energies count from the surface before the step, with any arriving gas far away. An imaginary wavenumber is from DFT's curvature along a direction that the optimiser's model gave, so its size is roughly a lower limit. A slab's gap and edges are those of the whole thin slab at its k-points, surface states and underside included, so they aren't the material's own. Where a molecule has no bound empty level, its LUMO is a state of its box. The dipole is the whole cell's, and is positive where its positive end is on top. Bader's charges are from VASP's smooth valence density, in basins that critic2 found, and in tests lay up to 0.23 e from those of our DFT code (about 6% of Si's, and 10% of H's). ", "in_order": [{"state": "the surface before the step", "is": "a minimum", "bonded_neighbours_Å": {"Mg65": "O49 2.07, O93 2.10, O84 2.10, O96 2.10, O81 2.10", "O81": "Mg69 2.10, Mg66 2.10, Mg70 2.10, Mg65 2.10, Mg33 2.12"}, "bader_charges_e": {"Mg65": 1.67, "O81": -1.67}, "gap_eV": {"r²SCAN+rVV10": 4.07, "HSE06-D3(BJ)": 4.87}, "band_edges_from_the_vacuum_eV": {"r²SCAN+rVV10": {"highest_filled": -5.46, "lowest_empty": -1.39}, "HSE06-D3(BJ)": {"highest_filled": -6.11, "lowest_empty": -1.24}}, "dipole_e_Å": -0.01}, {"state": "the arriving gas", "is": "a molecule of Br₂", "lengths_Å": {"Br97–Br98": 2.29}, "bonded_neighbours_Å": {"Br97": "Br98 2.29", "Br98": "Br97 2.29"}, "bader_charges_e": {"Br97": 0.0, "Br98": 0.0}, "homo_lumo_gap_eV": {"r²SCAN+rVV10": 2.64, "HSE06-D3(BJ)": 3.7}}, {"state": "the path's start", "is": "a minimum", "energy_eV": -0.89, "lengths_Å": {"Br97–Br98": 2.42, "Mg65–Br97": 5.22, "O81–Br98": 2.32}, "bonded_neighbours_Å": {"Mg65": "O96 2.06, O49 2.08, O93 2.09, O84 2.10, O81 2.14, Br98 3.18", "O81": "Mg66 2.14, Mg65 2.14, Mg70 2.14, Mg69 2.14, Mg33 2.15", "Br97": "Br98 2.42", "Br98": "Br97 2.42, Mg69 3.13, Mg65 3.18"}, "bader_charges_e": {"Mg65": 1.68, "O81": -1.47, "Br97": -0.23, "Br98": -0.06, "sum over the atoms from the gas": -0.29}, "gap_eV": {"r²SCAN+rVV10": 2.67, "HSE06-D3(BJ)": 3.71}, "dipole_e_Å": -0.71}, {"state": "the saddle", "is": "a saddle", "energy_eV": 0.17, "lengths_Å": {"Br97–Br98": 3.69, "Mg65–Br97": 3.68, "O81–Br98": 1.92}, "bonded_neighbours_Å": {"Mg65": "O96 1.98, O93 2.07, O49 2.09, O84 2.11, O81 2.37, Br98 2.75", "O81": "Br98 1.92, Mg70 2.16, Mg69 2.19, Mg66 2.28, Mg65 2.37, Mg33 2.47", "Br97": "Mg77 2.62", "Br98": "O81 1.92, Mg65 2.75, Mg66 2.92"}, "bader_charges_e": {"Mg65": 1.68, "O81": -1.17, "Br97": -0.79, "Br98": 0.12, "sum over the atoms from the gas": -0.67}, "gap_eV": {"r²SCAN+rVV10": 0.87, "HSE06-D3(BJ)": 1.63}, "dipole_e_Å": -0.91}, {"state": "the path's end", "is": "a minimum", "energy_eV": 0.15, "lengths_Å": {"Br97–Br98": 4.41, "Mg65–Br97": 3.8, "O81–Br98": 1.87}, "bonded_neighbours_Å": {"Mg65": "O96 1.98, O93 2.06, O49 2.09, O84 2.11, O81 2.31, Br98 3.06", "O81": "Br98 1.87, Mg70 2.22, Mg69 2.23, Mg66 2.27, Mg65 2.31, Mg33 2.51", "Br97": "Mg77 2.54", "Br98": "O81 1.87, Mg65 3.06, Mg66 3.08, Mg69 3.15, Mg70 3.16"}, "bader_charges_e": {"Mg65": 1.68, "O81": -1.15, "Br97": -0.87, "Br98": 0.19, "sum over the atoms from the gas": -0.68}, "gap_eV": {"r²SCAN+rVV10": 0.67, "HSE06-D3(BJ)": 1.71}, "dipole_e_Å": -0.95}]}, "structures": {"about": "Positions in Å of the reacting groups and the atoms that hold them, with the vacuum along +z. The minima and saddles are r²SCAN+rVV10's. The slab is periodic in its plane, so two bonded atoms may be printed a cell apart.", "the path's start": "Mg33 13.33 13.34 8.09; O49 11.85 11.86 8.12; Mg65 11.82 11.83 10.20; Mg66 11.82 14.86 10.20; Mg69 14.84 11.83 10.20; Mg70 14.84 14.86 10.20; Mg77 8.88 11.86 10.19; O81 13.33 13.35 10.24; O84 13.33 10.38 10.22; O93 10.37 13.34 10.22; O96 10.36 10.37 10.22; Br97 13.45 13.20 14.97; Br98 13.38 13.29 12.56", "the saddle": "Mg33 13.32 13.34 8.02; O49 11.88 11.87 8.13; Mg65 11.71 11.75 10.21; Mg66 11.76 14.91 10.19; Mg69 14.90 11.78 10.21; Mg70 14.91 14.91 10.21; Mg77 8.87 11.86 10.45; O81 13.42 13.37 10.49; O84 13.33 10.40 10.23; O93 10.42 13.37 10.15; O96 10.36 10.32 10.17; Br97 9.35 12.07 13.01; Br98 12.79 13.19 12.30", "the path's end": "Mg33 13.32 13.34 8.00; O49 11.88 11.88 8.14; Mg65 11.71 11.76 10.23; Mg66 11.75 14.92 10.19; Mg69 14.91 11.77 10.20; Mg70 14.91 14.91 10.20; Mg77 8.86 11.84 10.47; O81 13.36 13.35 10.51; O84 13.33 10.41 10.24; O93 10.43 13.37 10.18; O96 10.36 10.32 10.17; Br97 9.11 11.91 13.00; Br98 13.24 13.33 12.37"}, "run_times": ["search for the step's paths with the learned potential PET-MAD and D3(BJ) (98 atoms): 344 s on 16 vCPUs (AMD EPYC).", "starts for a second search with the learned potential PET-MAD and D3(BJ) (98 atoms): 161 s on 8 vCPUs (AMD EPYC).", "searches for saddles and their ends with a learned potential, and not DFT (98 atoms): 55 s on one shared H100.", "single points on a second search's paths with the learned potential PET-MAD and D3(BJ) (98 atoms): 39 s on 4 vCPUs (AMD EPYC).", "r²SCAN+rVV10 relaxation in VASP, with the learned potential PET-MAD choosing the steps, 5 runs (96 to 98 atoms): 298 to 11,284 s each on 32 vCPUs (AMD EPYC, Intel Xeon).", "r²SCAN+rVV10 single point in VASP, after a rough start in RPBE, 8 runs (96 to 98 atoms): 183 to 997 s each on 32 vCPUs (AMD EPYC, Intel Xeon).", "r²SCAN+rVV10 relaxation of a molecule in VASP, with the learned potential PET-MAD choosing the steps (2 atoms): 223 s on 8 vCPUs (AMD EPYC).", "r²SCAN+rVV10 single point of a molecule in VASP, after a rough start in RPBE (2 atoms): 199 s on 8 vCPUs (AMD EPYC).", "r²SCAN+rVV10 search for saddles and their ends in VASP, with the learned potential PET-MAD choosing the steps (98 atoms): 9,332 s on 32 vCPUs (AMD EPYC).", "rev-vdW-DF2 single point of a molecule in VASP, after a rough start in RPBE (2 atoms): 129 s on 8 vCPUs (Intel Xeon).", "RPBE single point of a molecule in VASP, after a rough start in RPBE (2 atoms): 41 s on 8 vCPUs (AMD EPYC).", "HSE06-D3(BJ) single point of a molecule in VASP, after a rough start in RPBE (2 atoms): 54 s on 8 vCPUs (Intel Xeon).", "rev-vdW-DF2 single point in VASP, after a rough start in RPBE, 4 runs (96 to 98 atoms): 140 to 1,144 s each on 16 vCPUs (AMD EPYC).", "RPBE single point in VASP, after a rough start in RPBE, 4 runs (96 to 98 atoms): 120 to 367 s each on 16 vCPUs (AMD EPYC).", "HSE06-D3(BJ) single point in VASP, after a rough start in RPBE, 4 runs (96 to 98 atoms): 210 to 923 s each on 32 vCPUs (AMD EPYC).", "r²SCAN+rVV10 force constants by finite differences in VASP, 4 runs (96 to 98 atoms): 3,541 to 4,100 s each on 32 vCPUs (AMD EPYC, Intel Xeon).", "r²SCAN+rVV10 force constants by finite differences in VASP (2 atoms): 281 s on 8 vCPUs (AMD EPYC)."]}